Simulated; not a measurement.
{"formula": "CsCePo2", "space_group": "R-3m", "property": "electric field gradients and quadrupole couplings", "method": {"name": "r²SCAN+rVV10", "program": "dft", "known_error": "In our tests on 74 crystals, none a known magnet or with a U, 83 quadrupole couplings lay typically 10% from the measured ones, but small ones can be far off, and in four salts with nearly degenerate d orbitals Fe's Mössbauer splittings were mostly 1.6 to 3 times too large."}, "notes": ["The gradients are for atoms at rest. Vzz is the tensor's principal value of largest size. A coupling is the size of eQVzz/h, for the isotope's tabulated quadrupole moment Q (Stone, IAEA, INDC(NDS)-0833, 2021).", "Spin–orbit coupling is left out, which can move the gradients at and beside Ce and Po. In our tests it moved some heavy elements' by next to nothing, and Bi's in Bi₂Se₃ by over half.", "We haven't compared a gradient at Po with measurement, so the known error doesn't cover it.", "The gradients are those of the magnetic state, whose order, uneven filling of the orbitals or slight distortion can give a site a gradient or an asymmetry that the structure's symmetry forbids. Where it makes a site's atoms differ, the largest is given. An NQR line leaves out the hyperfine field of that order, which would split it.", "The remaining notes are on the crystal's structure and ground state.", "One compound that might be among its lowest competing phases, Cs₃Ce₁₁Po₁₈ (structure by analogy, space group C2/m, with 32 atoms in its primitive cell), went uncalculated, so the energy above the hull may be too low.", "Nearly all the compounds of Po from which the hull is built are copies of like elements' compounds, so a missing competing phase is likelier than usual.", "r²SCAN leaves the 4f electron of trivalent Ce at the Fermi level, which can make an insulator a metal. A partly filled 4f shell has several states in r²SCAN, and a calculation can end in one that is up to 0.1 eV per atom above the lowest.", "The ground state leaves out spin–orbit coupling, which may narrow or close its gap.", "r²SCAN+rVV10 can choose the wrong magnetic order, or give one to a crystal that really has none."], "caution": "The crystal's structure or ground state is in some doubt; see the notes after the results.", "values": {"sites": {"Cs": {"Vzz_1e21_V_per_m2": -7.38, "asymmetry": 0.0, "Vzz_axis": "along c", "isotope": "133Cs", "quadrupole_coupling_size_MHz": 0.612, "highest_NQR_line_MHz": 0.131}, "Ce": {"Vzz_1e21_V_per_m2": null}, "Po": {"Vzz_1e21_V_per_m2": 0.55, "asymmetry": 0.12}}}, "structure": {"cell": {"a": 4.779, "c": 27.061}, "sites": [["Cs", "3a", 0, 0, 0], ["Ce", "3b", 0, 0, 0.5], ["Po", "6c", 0, 0, 0.2332]], "relaxed_in": "r²SCAN+rVV10", "starting_structure": "a guess, made by putting other elements into another crystal's structure, with its cell estimated from like compounds, by learned potentials and a fit to DFT's volumes"}, "ground_state": {"method": "r²SCAN+rVV10", "program": "dft", "energy_above_hull_meV_per_atom": 0, "magnetic_order": "antiferromagnetic", "kind_of_order_is_decided_in_this_method": false}, "notes_on_the_results": {"notes": ["In 10²¹ V/m², Vzz comes out as +1.12 (asymmetry 0.05) at Ce. That isn't given as a value, since the f shell may be partly filled, and this calculation can't be relied on for which of its orbitals are filled.", "The remaining notes are on the crystal's structure and ground state.", "The magnetic order is undecided, since the states that were compared may fill their orbitals differently.", "Beside the open 4f shell of trivalent Ce, the gap in r²SCAN+rVV10 usually opens at the 4f levels, and one of this size was typically a third of HSE06's in our tests."]}, "run_times": {"this_property": ["r²SCAN+rVV10 single point with electric field gradients (8 atoms, 120 k-points, spin-polarised): 4.3 min on 16 vCPUs (Intel Xeon)."]}}